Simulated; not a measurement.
{"formula": "Ta2NiAl3", "space_group": "R-3m", "property": "orbital make-up of the electronic states", "method": {"name": "r²SCAN, with Löwdin's projections of the states", "program": "our DFT code", "known_error": "In our tests on 61 crystals, our DFT code and VASP agreed within 0.05 eV on a centre and 1 point on a share nine times in ten, but another choice of orbitals often changes a share by 10 to 60% of itself, and typically moves a centre by 0.1 eV, or by 0.3 for an early metal's d and 0.7 for a metal's p."}, "notes": ["Our DFT code projects the states on free atoms' orbitals, made orthogonal by Löwdin's method, and our own script averages over energy, so counts and shares are approximate.", "A shell's centre is the mean energy of the middle 80% of its filled states, over all its element's atoms, and its marks are the means around their 10% and 90% points. Its count includes its share of the bonds, so a formally empty shell has one too.", "Energies are from the Fermi level, and states are counted down to −12 eV, or −17 for Ta 5d and Al 3p. A shell may have gaps between its marks, so its centre is a mean and needn't be a level. Weight in a distant band can pull a mark far out, and the centre too.", "Densities of states are of both spins, and are converged to about 5%, except beside narrow peaks and in dips. Those at the Fermi level are averaged over about 0.1 eV, so beside a steep edge they take in its tail.", "The rest of the states lies in shells that aren't named, such as most elements' outer s, or in no orbital, as between the atoms. Most metals' empty p shells aren't projected on, so their neighbours' counts and shares take in part of that weight.", "These states are calculated without spin–orbit coupling, which would split Ta 5d."], "values": {"filled_shells": {"Ta 5d": {"electrons_per_atom": 4.1, "centre_eV": -1.89, "lower_mark_eV": -4.9, "upper_mark_eV": -0.4}, "Ni 3d": {"electrons_per_atom": 8.9, "centre_eV": -2.16, "lower_mark_eV": -3.4, "upper_mark_eV": -0.8}, "Al 3p": {"electrons_per_atom": 2.4, "centre_eV": -3.77, "lower_mark_eV": -7.7, "upper_mark_eV": -0.9}}, "states_at_the_fermi_level_per_eV_per_atom": 0.47, "mean_states_per_eV_per_atom_in_ranges_from_the_fermi_level": {"−1.5 to 0 eV": 0.88, "−0.3 to 0 eV": 0.59, "0 to 0.3 eV": 0.42, "0 to 1.5 eV": 0.3}, "shares_at_the_fermi_level_percent": {"Ta 5d": 57, "Ni 3d": 20, "Al 3p": 16, "the rest": 7}, "states_at_the_fermi_level_per_eV_per_atom_of_its_element": {"Ta 5d": 0.8, "Ni 3d": 0.57, "Al 3p": 0.15}}, "structure": {"cell": {"a": 5.078, "c": 11.777}, "sites": [["Ta", "6c", 0, 0, 0.3776], ["Ni", "3a", 0, 0, 0], ["Al", "9d", 0.5, 0, 0.5]], "relaxed_in": "r²SCAN", "starting_structure": "a calculated one, made by putting other elements into a structure from the Materials Project or the Crystallography Open Database and relaxing it with the learned potential PET-OMat"}, "ground_state": {"method": "r²SCAN", "program": "our DFT code", "energy_above_hull_meV_per_atom": 11, "magnetic_order": "none"}, "notes_on_the_results": {"notes": ["Within 1.5 eV of the Fermi level the density of states, per eV and atom and averaged over about 0.1 eV, is highest (1.17) at −1.30 eV. Within 1.5 eV of the Fermi level it is lowest (0.095) at +0.55 eV.", "The remaining notes are on the crystal's structure and ground state.", "The crystal lies 11 meV per atom above another structure of this formula, one from Alexandria in space group P6_3/mmc."]}, "run_times": {"this_property": ["Our DFT code, r²SCAN single point with density of states (6 atoms, 9×9×9 k-mesh, 16×16×16 k-mesh for the density of states): 11 s on 16 vCPUs (AMD EPYC)."]}}